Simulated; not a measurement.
{"formula": "BaRuRhP2", "space_group": "I-4m2", "property": "Mössbauer parameters", "of": {"nucleus": "99Ru"}, "method": {"name": "r²SCAN", "program": "dft", "known_error": "In our tests its isomer shifts missed 11 measured ones by 0.06 mm/s on average, of a range of 1.9."}, "notes": ["The parameters are for atoms at rest. Velocities are for the γ ray of 89.4 keV. The coupling is eQVzz, for the excited level's tabulated quadrupole moment Q of +231 mb (Stone, IAEA, INDC(NDS)-0833, 2021).", "The isomer shift is against Ru metal, from the density at the nucleus by a straight line that is fitted to the measured shifts of 11 sites. Four of those are complex ions, which we calculated in salts of our own choice. We haven't compared this nucleus's calculated couplings with measured ones."], "values": {"sites": {"Ru": {"isomer_shift_mm_per_s": -0.38, "quadrupole_coupling_mm_per_s": 0.11, "Vzz_1e21_V_per_m2": 1.41, "asymmetry": 0, "Vzz_axis": "along c"}}}, "structure": {"cell": {"a": 3.978, "c": 12.602}, "sites": [["Ba", "2a", 0, 0, 0], ["Ru", "2c", 0, 0.5, 0.25], ["Rh", "2d", 0, 0.5, 0.75], ["P", "4e", 0, 0, 0.3456]], "relaxed_in": "r²SCAN", "starting_structure": "a calculated one from the Open Quantum Materials Database"}, "ground_state": {"method": "r²SCAN", "program": "dft", "energy_above_hull_meV_per_atom": 0, "magnetic_order": "none"}, "notes_on_the_results": {"notes": ["By Löwdin's projections, Ru's d orbitals hold 7.46 electrons, and dxy + dx²−y² − (dxz + dyz)/2 − dz² is −0.27, with z along the axis of Vzz. These counts move charge from anions to cations, so they compare only between sites with like neighbours, and to about 0.03 electron. A positive imbalance makes Vzz more positive, but uneven p orbitals, which aren't counted, often outweigh it."]}, "run_times": {"this_property": ["r²SCAN single point with electric field gradients, 2 runs (5 atoms): 24 s (1,944 k-points) and 41 s (3,969 k-points) on 4 vCPUs (AMD EPYC).", "r²SCAN single point (5 atoms, 972 k-points): 16 s on 4 vCPUs (AMD EPYC).", "Together these used 5.4 vCPU-minutes."]}}